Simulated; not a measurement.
{"formula": "C4H12N2O13Sr2", "space_group": "P-1", "property": "band gap under pressure", "method": {"name": "r²SCAN+rVV10, from cells of slightly less and more volume with the shape and atoms relaxed, at 0 K", "program": "dft", "known_error": "In our tests of r²SCAN on nine mostly stiff crystals without moments, the gap's dE/d ln V was on average 1.0 eV from the measured one and its dE/dP 7 meV per GPa, though a soft crystal's error per GPa can be many times that."}, "notes": ["The remaining notes are on the crystal's structure and ground state.", "The gap in r²SCAN+rVV10 is typically 20 to 30% too narrow, by our tests."], "caution": "Some of these results are doubtful; see the notes after them.", "values": {"gap_slope_with_pressure_meV_per_GPa": null, "gap_slope_with_log_volume_eV": null, "least_direct_gap_slope_with_log_volume_eV": null, "hydrostatic_bulk_modulus_GPa": null}, "structure": {"cell": {"a": 7.407, "b": 7.914, "c": 12.405, "alpha": 107.38, "beta": 93.18, "gamma": 88.19}, "sites": [["Sr", "2i", 0.0181, 0.0631, 0.1749], ["Sr", "2i", 0.4544, 0.8554, 0.3282], ["C", "2i", 0.0709, 0.2665, 0.5251], ["C", "2i", 0.1752, 0.1036, 0.4622], ["C", "2i", 0.3271, 0.8742, 0.039], ["C", "2i", 0.4774, 0.7651, 0.9736], ["O", "2i", 0.0644, 0.3574, 0.1231], ["O", "2i", 0.0547, 0.2752, 0.8909], ["O", "2i", 0.1334, 0.0258, 0.3591], ["O", "2i", 0.1987, 0.9322, 0.9876], ["O", "2i", 0.2093, 0.3676, 0.2804], ["O", "2i", 0.2256, 0.5873, 0.2093], ["O", "2i", 0.2313, 0.709, 0.7086], ["O", "2i", 0.2874, 0.9889, 0.7496], ["O", "2i", 0.3056, 0.0488, 0.5135], ["O", "2i", 0.3303, 0.903, 0.145], ["O", "2i", 0.3289, 0.3855, 0.7806], ["O", "2i", 0.4468, 0.6145, 0.4232], ["O", "2i", 0.4732, 0.7975, 0.6496], ["N", "2i", 0.1682, 0.4388, 0.2051], ["N", "2i", 0.3315, 0.8301, 0.7021], ["H", "2i", 0.0559, 0.67, 0.1314], ["H", "2i", 0.0409, 0.7029, 0.527], ["H", "2i", 0.0208, 0.2461, 0.6013], ["H", "2i", 0.1633, 0.3781, 0.5521], ["H", "2i", 0.0676, 0.3229, 0.9729], ["H", "2i", 0.2274, 0.3591, 0.8195], ["H", "2i", 0.2949, 0.4867, 0.7549], ["H", "2i", 0.37, 0.5134, 0.389], ["H", "2i", 0.442, 0.6438, 0.5048], ["H", "2i", 0.4398, 0.6256, 0.9485], ["H", "2i", 0.4975, 0.8003, 0.8966], ["H", "2i", 0.3982, 0.2186, 0.9736]], "relaxed_in": "r²SCAN+rVV10", "starting_structure": "a measured one from the Crystallography Open Database"}, "ground_state": {"method": "r²SCAN+rVV10", "program": "dft", "energy_above_hull_meV_per_atom": 336, "band_gap_eV": 3.55, "magnetic_order": "none"}, "notes_on_the_results": {"notes": ["Under pressure the structure rearranges, with atoms moving by up to 0.12 Å, so the numbers that follow may be far off, and don't count as results. With 2% less and more volume (steps of 0.02 in ln V), and the shape and atoms relaxed, the pressure changes by +0.35 and −0.30 GPa, which is a bulk modulus of 16.2 GPa. Each 1% of volume changes a by 0.30%, b by 0.15% and c by 0.36%, and the angles too. The r²SCAN+rVV10 gap changes by −20 meV when squeezed and by +24 meV when stretched, so dE/d ln V is 1.11 eV and dE/dP is −68.4 meV per GPa. The least direct gap changes by −20 meV when squeezed and by +25 meV when stretched, so its dE/d ln V is 1.15 eV and its dE/dP is −70.7 meV per GPa.", "The remaining notes are on the crystal's structure and ground state.", "Its volume ends 7% smaller than in the measured structure from which it began."]}, "run_times": {"this_property": ["r²SCAN+rVV10 relaxation in a fixed cell, 11 runs (66 atoms, 72 k-points): from 75 s (5 steps) to 7.2 min (8 steps) on 16 vCPUs, summing to 30 min.", "r²SCAN+rVV10 single point with band energies, 3 runs (66 atoms, 18 k-points): from 24 s to 56 s (both of those: bands at 38 k-points) on 16 vCPUs, summing to 1.8 min.", "Together these used 8.3 vCPU-hours."]}}